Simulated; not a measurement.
{"formula": "NiO", "space_group": "Fm-3m", "property": "the gap and the moments in a hybrid functional", "method": {"name": "a hybrid functional, starting from the crystal as relaxed in r²SCAN+U (U = 2.4 eV on Ni)", "program": "dft", "settings": {"hybrid": "B3LYP"}, "run_in": "B3LYP", "as_run": ["The DFT code calculated the crystal as relaxed in r²SCAN+U, with no atom moved and in its magnetic order, in B3LYP, which has 20% exact exchange at every range, with parameters fitted to molecules."], "in_general": "Bands and any moments are made self-consistent in the hybrid from the ground state's magnetic order, with atoms held and without spin–orbit coupling. The less a crystal screens, the more exact exchange it needs. In our tests against 125 nonmagnetic solids' measured gaps, HSE06 was mostly nearer where PBE0 gave under 5 eV, which averaged 0.5 too wide. PBE0 was nearer above. Beyond 6.5 eV both fell short. The DFT code gives the levels and the moments, and our own scripts find the band edges among them."}, "notes": ["The DFT code calculated the crystal as relaxed in r²SCAN+U, with no atom moved and in its magnetic order, in B3LYP, which has 20% exact exchange at every range, with parameters fitted to molecules."], "structure": {"cell": {"a": 4.183}, "sites": [["Ni", "4a", 0, 0, 0], ["O", "4b", 0.5, 0.5, 0.5]], "relaxed_in": "r²SCAN+U (U = 2.4 eV on Ni)", "starting_structure": "a measured one from the Crystallography Open Database"}, "values": {"band_gap_by_B3LYP_in_eV": 4.39}, "notes_on_the_results": {"notes": ["Band gap (B3LYP): 4.39 eV, indirect. The least direct gap is 4.82 eV. That is in the zone of the magnetic cell, which is twice as large as the crystal's primitive cell and folds its bands. r²SCAN+U's own gap is 3.44 eV, and its least direct gap is 3.86 eV.", "Moments in B3LYP: Ni 1.64 (1.66 before) μB, with a net moment of 0.00 μB per formula unit."]}, "run_times": {"this_calculation": ["B3LYP single point with band energies (4 atoms, 196 k-points, bands at 6 k-points, spin-polarised): 28 s on 16 vCPUs (Intel Xeon)."]}}